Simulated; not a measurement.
{"step": "Al(C2H5)* + H* → Al* + C2H6*", "face": "θ-CuAl₂(001)", "about": "Part of a network of reactions for the thermal atomic layer deposition of CuAl2 on itself. The slab was cut from the crystal at rev-vdW-DF2's lattice (a = 6.044, c = 4.870 Å), and is 7.1 Å thick, with its lowest 55% of atoms held and Al outermost. In rev-vdW-DF2 it had the lowest surface energy of 29 endings of 9 low-index faces that aren't polar, each in its smallest cell, at chemical potentials midway between those of the film's equilibria with its two neighbouring solids. In rev-vdW-DF2's tests of this slab with Cl, CO and an adatom, a finer k-mesh than the energies' moved an energy of adsorption by up to 0.07 eV (5.8%), a wider cell (where the site was the same) by 0.02 eV (1.8%), and more held layers by 0.10 eV (8.0%), where the percentages are of those energies' mean size. The film is taken to be this form of the crystal, though it may grow in another, or be amorphous.", "method": "Plane-wave PAW DFT in our DFT code. rev-vdW-DF2 made the structures and vibrations, from starts that learned potentials proposed, and r²SCAN+rVV10, optB88-vdW and RPBE are single points on those structures. optB88-vdW is close kin to rev-vdW-DF2, so their agreement shows little, and RPBE has no dispersion, so it binds large fragments too weakly. A star marks what is adsorbed. Each fragment is alone in its cell on a clean face, where a film that grows is crowded and rough. Energies are electronic, with no zero-point energy unless they say so. The slab is Al64Cu24, with its lowest 48 atoms held, in a cell of 1.46 nm² by 27.5 Å, with a dipole correction. Its k-mesh is 3×3 for structures and 3×3 for energies, which are extrapolated from a Gaussian smearing of 0.2 eV. Each energy had a search for lower electronic states. rev-vdW-DF2's also tested for a magnet, and the other methods have spin only where it found one. Wavenumbers are with the slab held still, so by the reduced mass the stretch of a bond to one of its atoms is too low, by up to about half where that atom is much the lighter. Reactants and products are each at their lowest found, and apart, from runs that aren't among those timed here. Atoms count as bonded within 1.22 times the sum of their covalent radii plus 0.1 Å, and hollows of different stacking aren't told apart.", "search": "The learned potential PET-MAD began 18 scans and 40 guesses with the bonds half made, and refined the lowest, which it also tried at 24 other places. Another learned potential climbed from 32 copies of the lowest tops. DFT tried 3 of the lowest paths, and a lower one may exist. Moves between sites and conformers are taken to be faster than the step. One calculator jumped between all these structures, which is the likely cause of any warning on its trajectory's energy.", "known_errors": ["Against 15 barriers of small molecules on Ru, Rh, Ir and NiAl, derived from measurements (three are those of functionals that match molecular beams, one of them RPBE), the mean absolute error was 0.41 eV (46% of the mean size) in rev-vdW-DF2, 0.50 (55%) in r²SCAN+rVV10, 0.35 (39%) in optB88-vdW and 0.16 (18%) in RPBE. On average rev-vdW-DF2 put the 7 from the gas 0.56 eV (77%) too low, the 5 splittings on the surface 0.29 eV (31%) too low and the 3 recombinations 0.28 eV (22%) too high. In rev-vdW-DF2, 29 differences between them of over 0.2 eV (0.87 on average) were 58% off, and 86% had the right sign. So rev-vdW-DF2 missed our pass mark (0.2 eV and 25%, with differences under 50% off and 85% right in sign). RPBE met it. Trends between faces are barely tested. No measured case had a halogen, a precursor or a large ligand, or was on Mo or a silicide.", "In all 26 whole reactions that were checked against tabulated enthalpies (of metal halides, carbonyls and RuO₄), all four methods put the way from the gaseous precursor to the film too far uphill, by a mean 1.6 to 1.9 eV a molecule (47% to 57% of the mean size). Their spread doesn't show this error, and how it's shared among the steps is unknown.", "A random 162 steps were searched again on PET-MAD alone, about three times as hard and from another seed. In rev-vdW-DF2 its top was over 0.1 eV lower (about 14% of a typical barrier) in 24, and that much higher in 11. Only 10 of the lower ones were converged saddles that lead to the products, and those were at most 0.5 eV lower.", "As a test of the program alone, VASP made r²SCAN+rVV10 single points on the same structures for 1099 steps of smaller fragments without spin. Its barriers differed from our DFT code's by a mean 0.004 eV (0.6% of their mean size), and by at most 0.03."], "outcome": "The top is a saddle that was converged on DFT's forces, with a negative curvature along its mode. DFT relaxations from its two sides gave the structures before and after it. Those could stop at 0.05 eV/Å, so either may be a shelf and no true minimum.", "top_above_the_reactants_eV": {"rev-vdW-DF2": 1.33, "r²SCAN+rVV10": 1.45, "optB88-vdW": 1.36, "RPBE": 1.34, "range": "0.12 eV, 9% of their mean size (0.12 eV without RPBE)"}, "reaction_energy_eV": {"rev-vdW-DF2": -0.46, "r²SCAN+rVV10": -0.41, "optB88-vdW": -0.43, "RPBE": -0.58, "range": "0.17 eV, 36% of their mean size (0.05 eV without RPBE)", "signs": "agree"}, "rates": {"about": "By transition-state theory, at kT/h over the highest in free energy of the top and the two sides, with no tunnelling, diffusion or count of equivalent paths. Where two fragments meet, a constant is per site, and is to be multiplied by both coverages. The adsorbate's atoms vibrate harmonically on a rigid slab, with imaginary modes and those under 50 cm⁻¹ raised to that, which understates the entropy of what is loosely bound.", "°C": [200, 300, 400], "forward": {"rev-vdW-DF2_zero_point_change_to_the_top_eV": -0.01, "rev-vdW-DF2_prefactor_over_the_top_at_300_°C_per_s": "2.8e+12", "log10_rate_constant_per_s": {"rev-vdW-DF2": [-1.7, 0.8, 2.5], "r²SCAN+rVV10": [-2.9, -0.3, 1.6], "optB88-vdW": [-1.9, 0.6, 2.4], "RPBE": [-1.7, 0.7, 2.5], "range": [1.2, 1.1, 0.9], "range_without_RPBE": [1.2, 1.1, 0.9]}}, "backward": {"rev-vdW-DF2_zero_point_change_to_the_top_eV": -0.14, "rev-vdW-DF2_prefactor_over_the_top_at_300_°C_per_s": "1.4e+11", "log10_rate_constant_per_s": {"rev-vdW-DF2": [-6.4, -3.4, -1.2], "r²SCAN+rVV10": [-7.2, -4.0, -1.7], "optB88-vdW": [-6.3, -3.3, -1.1], "RPBE": [-7.8, -4.5, -2.1], "range": [1.5, 1.2, 1.0], "range_without_RPBE": [0.9, 0.7, 0.6]}}}, "in_rev-vdW-DF2": {"apart": {"Al(C2H5)*": "Al to 4 Al and 1 Cu", "H*": "H to 1 Al", "Al*": "Al to 4 Al and 1 Cu", "C2H6*": "no bond to the slab"}, "along_the_path": {"before": {"eV_against_the_top_on_the_structures_mesh": -1.49, "parting_Al1–C2_Å": 1.98, "forming_C2–H9_Å": 2.98, "bonded": "Al to 3 Al; H to 1 Al"}, "top": {"eV_against_the_top_on_the_structures_mesh": 0.0, "parting_Al1–C2_Å": 2.26, "forming_C2–H9_Å": 1.5, "bonded": "Al to 3 Al; H to 1 Al"}, "after": {"eV_against_the_top_on_the_structures_mesh": -1.23, "parting_Al1–C2_Å": 4.82, "forming_C2–H9_Å": 1.1, "bonded": "Al to 3 Al"}}, "at_the_top": {"bonds_to_the_slab_Å": {"Al1–Al(s)": [2.56, 2.6, 2.72], "H9–Al(s)": [2.01]}, "own_bonds_Å": {"Al1–C2": 2.26, "C2–H3": 1.1, "C2–H4": 1.1, "C2–C5": 1.52, "C5–H6": 1.1, "C5–H7": 1.1, "C5–H8": 1.1, "Al1–H9": 1.74}, "bader_charge_e": -0.27, "bader_charges_e": {"Al1": 0.55, "C2": -0.37, "H3": 0.02, "H4": 0.02, "C5": 0.03, "H6": -0.01, "H7": 0.0, "H8": -0.01, "H9": -0.51}, "work_function_eV": {"clean": 4.06, "with_it": 3.79}, "largest_move_of_a_slab_atom_Å": 0.59, "wavenumbers_cm-1": "1245i 26 55 101 123 170 203 228 266 402 693 721 898 962 1029 1119 1197 1365 1386 1439 1441 1542 2922 2925 2973 2984 2997", "structure_Å": "Al1 0.00 0.00 2.06; C2 -1.69 -0.17 3.55; H3 -1.00 0.24 4.31; H4 -2.54 0.52 3.50; C5 -2.10 -1.60 3.87; H6 -2.77 -2.01 3.10; H7 -2.64 -1.65 4.83; H8 -1.23 -2.27 3.94; H9 -1.73 -0.23 2.05; Al(s) -1.78 -0.45 0.05; Al(s) 0.32 1.83 0.30; Al(s) 1.11 -1.59 0.33"}}, "notes_on_the_results": {"doubts": ["The minimum just before the top, with the reactants side by side, lies 0.17 eV below them apart, so the barrier from there is that much higher."]}, "run_times": ["a search for a fragment's poses with the learned potential PET-MAD (96 atoms): 680 s on 16 vCPUs (AMD EPYC).", "a search for a step's saddles with the learned potential PET-MAD (97 atoms): 2,281 s on 16 vCPUs (AMD EPYC).", "rev-vdW-DF2 search for a saddle and its ends in our DFT code, with the learned potential PET-MAD choosing the steps, 2 runs (97 atoms): 1,288 to 2,165 s each on 16 vCPUs (AMD EPYC).", "rev-vdW-DF2 relaxation of a slab in our DFT code (88 atoms): 45 s on 16 vCPUs (AMD EPYC).", "rev-vdW-DF2 single point on a slab in our DFT code, with a search for lower electronic states, 3 runs (88 to 97 atoms): 40 to 400 s each on 16 vCPUs (AMD EPYC).", "r²SCAN+rVV10 single point on a slab in our DFT code, with a search for lower electronic states, 2 runs (88 to 97 atoms): 124 to 205 s each on 16 vCPUs (AMD EPYC).", "optB88-vdW single point on a slab in our DFT code, with a search for lower electronic states, 2 runs (88 to 97 atoms): 56 to 71 s each on 16 vCPUs (AMD EPYC).", "RPBE single point on a slab in our DFT code, with a search for lower electronic states, 2 runs (88 to 97 atoms): 32 to 73 s each on 16 vCPUs (AMD EPYC).", "searches for saddles and their ends with a learned potential, and not DFT (97 atoms): 24 s on one shared H100.", "rev-vdW-DF2 force constants of an adsorbate by finite differences in our DFT code, 2 runs (97 atoms): 590 to 1,181 s each on 16 vCPUs (AMD EPYC)."]}